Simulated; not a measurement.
{"formula": "C7H5AgN2", "space_group": "P2_1/c", "property": "band gap under pressure", "method": {"name": "r²SCAN+rVV10, from cells of slightly less and more volume with the shape and atoms relaxed, at 0 K", "program": "dft", "known_error": "In our tests of r²SCAN on nine mostly stiff crystals without moments, the gap's dE/d ln V was on average 1.0 eV from the measured one and its dE/dP 7 meV per GPa, though a soft crystal's error per GPa can be many times that."}, "notes": ["Its molecules, chains or layers are only weakly bound to one another, so the modulus, and any slope per GPa, is rough.", "The remaining notes are on the crystal's structure and ground state.", "The gap in r²SCAN+rVV10 is typically 20 to 30% too narrow, by our tests."], "structure": {"cell": {"a": 4.359, "b": 12.323, "c": 11.446, "beta": 105.09}, "sites": [["Ag", "4e", 0.1032, 0.2358, 0.0921], ["C", "4e", 0.0567, 0.014, 0.3374], ["C", "4e", 0.1092, 0.0358, 0.8755], ["C", "4e", 0.1212, 0.6168, 0.6492], ["C", "4e", 0.1375, 0.5297, 0.2804], ["C", "4e", 0.2879, 0.5664, 0.8625], ["C", "4e", 0.3209, 0.6312, 0.7666], ["C", "4e", 0.4415, 0.7507, 0.1475], ["N", "4e", 0.2013, 0.694, 0.575], ["N", "4e", 0.4755, 0.2158, 0.7373], ["H", "4e", 0.0212, 0.0651, 0.4102], ["H", "4e", 0.2606, 0.025, 0.9662], ["H", "4e", 0.3187, 0.5923, 0.2964], ["H", "4e", 0.4415, 0.578, 0.9528], ["H", "4e", 0.4399, 0.1838, 0.3835]], "relaxed_in": "r²SCAN+rVV10", "starting_structure": "a measured one from the Crystallography Open Database"}, "values": {"gap_slope_with_pressure_meV_per_GPa": -238, "gap_slope_with_log_volume_eV": 3.96, "least_direct_gap_slope_with_log_volume_eV": 2.78, "hydrostatic_bulk_modulus_GPa": 16.7}, "ground_state": {"method": "r²SCAN+rVV10", "program": "dft", "energy_above_hull_meV_per_atom": 209, "band_gap_eV": 3.22, "magnetic_order": "none"}, "notes_on_the_results": {"notes": ["With 2% less and more volume (steps of 0.02 in ln V), and the shape and atoms relaxed, the pressure changes by +0.36 and −0.31 GPa, which is a bulk modulus of 16.7 GPa. Each 1% of volume changes a by 0.60%, b by 0.22% and c by 0.35%, and the angles too.", "The r²SCAN+rVV10 gap changes by −80 meV when squeezed and by +78 meV when stretched, so dE/d ln V is 3.96 eV and dE/dP is −237.6 meV per GPa.", "The least direct gap changes by −56 meV when squeezed and by +55 meV when stretched, so its dE/d ln V is 2.78 eV and its dE/dP is −166.8 meV per GPa."]}, "run_times": {"this_property": ["r²SCAN+rVV10 relaxation in a fixed cell, 9 runs (60 atoms, 81 k-points): from 27 s (1 step) to 86 s (9 steps) on 16 vCPUs (AMD EPYC), summing to 8.1 min.", "r²SCAN+rVV10 single point with band energies, 3 runs (60 atoms, 20 k-points, bands at 30 k-points): 15 to 18 s each on 16 vCPUs (AMD EPYC), summing to 49 s.", "Together these used 2.4 vCPU-hours."]}}